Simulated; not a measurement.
{"formula": "CsMgInAs2", "space_group": "C2/m", "property": "band gap under pressure", "method": {"name": "r²SCAN+rVV10, from cells of slightly less and more volume with the shape and atoms relaxed, at 0 K", "program": "dft", "known_error": "In our tests of r²SCAN on nine mostly stiff crystals without moments, the gap's dE/d ln V was on average 1.0 eV from the measured one and its dE/dP 7 meV per GPa, though a soft crystal's error per GPa can be many times that."}, "caution": "Some of these results are doubtful; see the notes after them.", "values": {"gap_slope_with_pressure_meV_per_GPa": 76.2, "gap_slope_with_log_volume_eV": -2.15, "least_direct_gap_slope_with_log_volume_eV": -2.09, "hydrostatic_bulk_modulus_GPa": 28.2}, "structure": {"cell": {"a": 14.066, "b": 4.417, "c": 10.387, "beta": 98.34}, "sites": [["Cs", "4i", 0.1503, 0, 0.1548], ["Mg", "4i", 0.1816, 0, 0.5661], ["In", "4i", 0.4484, 0, 0.3238], ["As", "4i", 0.1232, 0, 0.7991], ["As", "4i", 0.3707, 0, 0.5612]], "relaxed_in": "r²SCAN+rVV10", "starting_structure": "a calculated one from the Alexandria database"}, "ground_state": {"method": "r²SCAN+rVV10", "program": "dft", "energy_above_hull_meV_per_atom": 0, "band_gap_eV": 1.07, "magnetic_order": "none"}, "notes_on_the_results": {"notes": ["With 2% less and more volume (steps of 0.02 in ln V), and the shape and atoms relaxed, the pressure changes by +0.60 and −0.53 GPa, which is a bulk modulus of 28.2 GPa. Each 1% of volume changes a by 0.31%, b by 0.27% and c by 0.41%, and the angles too.", "The r²SCAN+rVV10 gap changes by +45 meV when squeezed and by −41 meV when stretched, so dE/d ln V is −2.15 eV and dE/dP is 76.2 meV per GPa.", "The least direct gap changes by +43 meV when squeezed and by −41 meV when stretched, so its dE/d ln V is −2.09 eV and its dE/dP is 74.2 meV per GPa.", "In this method a strain lowers the structure's energy, so it is mechanically unstable, and these results are for it with its symmetry kept.", "The remaining notes are on the crystal's structure and ground state.", "At its size, the gap in r²SCAN+rVV10 is typically 20 to 40% too narrow, by our tests, and can be under half the real one."]}, "run_times": {"this_property": ["r²SCAN+rVV10 relaxation in a fixed cell, 9 runs (10 atoms, 120 k-points): from 6 s (1 step) to 19 s (3 steps) on 16 vCPUs, summing to 2.1 min.", "r²SCAN+rVV10 single point with band energies, 3 runs (10 atoms, bands at 36 k-points): from 12 s (30 k-points) to 23 s (36 k-points) on 4 vCPUs (Intel Xeon), summing to 47 s.", "Together these used 37 vCPU-minutes."]}}